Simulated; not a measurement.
{"formula": "MgCuAu4Zn2", "space_group": "R-3m", "property": "Mössbauer parameters", "of": {"nucleus": "197Au"}, "method": {"name": "r²SCAN", "program": "dft", "known_error": "Those of linear gold(I) were 11 to 38% too small, and those of square-planar gold(III) up to 1.9 mm/s off, most of all where the measured one is near zero."}, "notes": ["Spin–orbit coupling is left out, which can move the gradients at and beside Au. In our tests it moved some heavy elements' by next to nothing, and Bi's in Bi₂Se₃ by over half.", "The line was fitted to shifts from −1.47 to +2.45 mm/s, so one outside that range may be further off."], "caution": "Some of these results are doubtful; see the notes after them.", "structure": {"cell": {"a": 4.466, "c": 21.815}, "sites": [["Mg", "3a", 0, 0, 0], ["Cu", "3b", 0, 0, 0.5], ["Au", "6c", 0, 0, 0.1277], ["Au", "6c", 0, 0, 0.379], ["Zn", "6c", 0, 0, 0.251]], "relaxed_in": "r²SCAN", "starting_structure": "a calculated one from the Alexandria database"}, "values": {"sites": {"Au1": {"isomer_shift_mm_per_s": null, "quadrupole_splitting_mm_per_s": 0.67, "Vzz_1e21_V_per_m2": 6.34, "asymmetry": 0, "Vzz_axis": "along c (along its bonds to Mg and Zn)"}, "Au2": {"isomer_shift_mm_per_s": null, "quadrupole_splitting_mm_per_s": -0.59, "Vzz_1e21_V_per_m2": -5.58, "asymmetry": 0, "Vzz_axis": "along c (along its bonds to Cu and Zn)"}}}, "ground_state": {"method": "r²SCAN", "program": "dft", "energy_above_hull_meV_per_atom": 11, "magnetic_order": "none"}, "notes_on_the_results": {"notes": ["The parameters are for atoms at rest. Velocities are for the γ ray of 77.3 keV. The splitting has the sign of eQVzz, for the ground level's tabulated quadrupole moment Q of +547 mb (Stone, IAEA, INDC(NDS)-0833, 2021). A site's number counts its element's sites in the structure's order.", "At Au1 the isomer shift comes out as +1.76 mm/s.", "At Au1, a coarser mesh of k-points changes the quadrupole splitting by 0.04 mm/s.", "At Au2 the isomer shift comes out as +3.08 mm/s.", "By Löwdin's projections in the DFT code, Au1's d orbitals hold 9.79 electrons, and dxy + dx²−y² − (dxz + dyz)/2 − dz² is 0.00, with z along the axis of Vzz; Au2's d orbitals hold 9.80 electrons, and dxy + dx²−y² − (dxz + dyz)/2 − dz² is 0.00, with z along the axis of Vzz. These counts move charge from anions to cations, so they compare only between sites with like neighbours, and to about 0.03 electron. A positive imbalance makes Vzz more positive, but uneven p orbitals, which aren't counted, often outweigh it.", "The isomer shift is against a source in Pt, from the density at the nucleus by a straight line that is fitted to the measured shifts of 12 sites. It misses those by nearly a fifth of their range, so the shift isn't given as a value."]}, "run_times": {"this_property": ["r²SCAN single point with electric field gradients (8 atoms, 2,916 k-points): 1.7 min on 4 vCPUs (Intel Xeon).", "r²SCAN single point with electric field gradients on a coarser k-mesh as a check (8 atoms, 1,372 k-points): 22 s on 4 vCPUs (Intel Xeon).", "r²SCAN single point (8 atoms, 864 k-points): 26 s on 4 vCPUs (AMD EPYC).", "Together these used 9.9 vCPU-minutes."]}}